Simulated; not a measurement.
{"formula": "Ca8In2Bi", "space_group": "Immm", "property": "plasma frequency and Fermi velocity", "method": {"name": "r²SCAN", "program": "The DFT code and BoltzTraP2 26.3.1", "known_error": "In our tests on 28 metals, its plasma frequencies missed the measured ones by 13% in the median and were mostly too high, most of all in the magnets Fe and FeSn, at 1.7 and 2.6 times the measured."}, "notes": ["BoltzTraP2 interpolated the bands from 711 irreducible k-points. The sums over the Fermi surface are at 300 K, without spin–orbit coupling. The plasma frequency is Drude's, unscreened. All electrons are taken to have one mean free path λ, which isn't calculated. Correlations that make electrons heavier are left out.", "These are the figures of the magnetic order that is given, and can change much with that order."], "caution": "The crystal's structure or ground state is in some doubt; see the notes after the results.", "structure": {"cell": {"a": 5.54, "b": 7.733, "c": 16.995}, "sites": [["Ca", "4g", 0, 0.2699, 0], ["Ca", "4i", 0, 0, 0.1855], ["Ca", "8l", 0, 0.23, 0.3548], ["In", "4j", 0.5, 0, 0.3147], ["Bi", "2b", 0, 0.5, 0.5]], "relaxed_in": "r²SCAN", "starting_structure": "a calculated one from the Alexandria database"}, "values": {"plasma_frequency_eV": 2.01, "rms_fermi_velocity_1e5_m_per_s": 3.21, "resistivity_times_mean_free_path_1e-16_ohm_m2": 41.7, "lowest_plasma_frequency_eV": 1.87, "highest_plasma_frequency_eV": 2.1, "resistivity_times_mean_free_path_along_best_axis_1e-16_ohm_m2": 39.0, "resistivity_times_mean_free_path_along_worst_axis_1e-16_ohm_m2": 48.1, "spin_polarisation_of_current_percent": -3}, "ground_state": {"method": "r²SCAN", "program": "dft", "energy_above_hull_meV_per_atom": 111, "magnetic_order": "ferromagnetic", "kind_of_order_is_decided_in_this_method": false}, "notes_on_the_results": {"notes": ["The plasma frequency is 2.10 eV along a, 2.07 along b and 1.87 along c, with a root mean square of 2.01.", "The resistivity times λ is 39.0 × 10⁻¹⁶ Ω m² along a, 39.1 along b and 48.1 along c, with a harmonic mean of 41.7.", "The mean plasma frequency is 1.41 eV for the majority spin and 1.44 eV for the minority spin, which add in squares. In these sums the two spins have 0.20 and 0.30 states per eV and atom, with root-mean-square velocities of 3.54 and 2.97 × 10⁵ m/s. With one relaxation time, the current's spin polarisation is 3%, in favour of the minority spin.", "The remaining notes are on the crystal's structure and ground state.", "The magnetic order is undecided, since a rougher run with opposed spins, which are slight within the atomic spheres, ended near or below parallel spins and wasn't followed up. DFT often gives a metal weak moments that the real one lacks, so this one's may not be real."]}, "run_times": {"this_property": ["r²SCAN single point with band energies, 7 runs (11 atoms, 243 k-points, spin-polarised): from 55 s (bands at 110 k-points) to 3.2 min (bands at 320 k-points) on 16 vCPUs (Intel Xeon), summing to 10 min.", "BoltzTraP2, band interpolation and Boltzmann transport, 4 runs (11 atoms, 11 bands): from 2 s (42 irreducible k-points) to 5 s (711 irreducible k-points) on 4 vCPUs (AMD EPYC), summing to 13 s.", "Together these used 2.8 vCPU-hours."]}}